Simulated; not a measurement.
{"material": "RhGa on BAs(001)", "family": "metallic compounds on III–V and II–VI semiconductors", "design": {"semiconductor": "BAs", "face": "(001)", "contact": "RhGa"}, "name": "RhGa on BAs(001)", "semiconductor": "BAs", "semiconductor_face": "(001)", "contact": "RhGa", "contact_structure": "relaxed from COD 1540930", "contact_space_group": "Pm-3m", "spin": "none, so any magnetic order is left out", "terminating_element": null, "segregated_element": null, "method": "Periodic cells of alternating semiconductor and contact, each with two interfaces and its own orientation of the contact, which takes the strain. The learned potential PET-MAD chose each cell's endings and arrangement. Our DFT code then relaxed all but the semiconductor's middle in r²SCAN (PAW, 480 eV). A barrier joins r²SCAN's Fermi level to the bulk's HSE06 band edges through the electrostatic potential in that middle, with spin–orbit coupling in the valence edge. It and the interface energy are means of the cell's two interfaces. The interface energy is against the bulk semiconductor and the strained contact, whose strain energy is the learned potential's, at the chemical potentials given, and against the pure element for any added atoms. A relaxation has settled once its forces are under 0.12 eV/Å and the next step promises under 0.03 eV, or once they are under 0.35 eV/Å and two steps have gained under 0.03 eV.", "check_against_measurements": {"summary": "This method failed its comparison with measurements on such contacts. Against 47 published barriers of cleanly laid contacts on III–V crystals, nearly all pure metals and two on an antimony-covered face, it was 0.30 eV off (root mean square), and 0.19 eV too low on average. The difference between two contacts on one crystal was 0.22 eV off, which is worse than the 0.17 eV of predicting none, though the difference between two semiconductors under one metal did beat that. These compounds, the ordered alloys and interface energies are unchecked. So these values are this method's, and aren't known to be a real contact's.", "properties": {}}, "notes": ["with one cell, the barrier is that of the arrangement found, and another search could give a different one", "arsenic's chemical potential is against its layers as r²SCAN relaxed them, which lie much further apart than in grey arsenic", "every interface is clean and at 0 K; the search lets the outer 3 to 4 Å of each crystal mix, which for a reactive metal can take up most or all of the contact, as that may be only 11 Å thick", "the search is short and can miss the lowest arrangement, and the barriers have no image lowering or band bending", "the k-mesh is shifted to leave out the zone's centre, so states at a band's very edge aren't sampled; a negative barrier means that the Fermi level lies in the band, and its size is rough", "VASP supplied the band edges' small steps from the k-mesh to the true extrema, and the spin–orbit shift"], "caution": "Some of these results are doubtful; see the notes after them.", "electron_barrier_eV": 1.66, "hole_barrier_eV": 0.1, "hse06_band_gap_eV": 1.76, "interface_energy_J_per_m2": 1.01, "values_are": "means over the cells", "cells_without_a_result": 0, "barrier_standard_error_eV": 0.14, "barrier_standard_error_is": "from the 0.14 eV by which such a contact's cells usually scatter", "chemical_potentials_against_the_elements_eV": {"B": -0.1, "As": -0.1, "Rh": -0.73, "Ga": -0.73}, "cells": [{"contact_face": "(100)", "contact_strains_percent": [0.8, 0.8], "area_angstrom2": 45.8, "formula": "As36B32Ga20Rh23", "electron_barrier_eV": 1.66, "hole_barrier_eV": 0.1, "interface_energy_J_per_m2": 1.01, "k_mesh": [4, 4, 1], "largest_force_eV_per_angstrom": 0.041, "relaxation_settled": true, "thickest_mixed_layer_angstrom": 0.0, "contact_atoms": 43, "contact_atoms_over_3.6_angstrom_from_the_semiconductors": 29, "structure_from_the_learned_potential": {"lattice_angstrom": [[6.769, 0.0, 0.0], [0.0, 6.769, 0.0], [0.73, 2.453, 34.733]], "species": ["Rh", "Rh", "Rh", "Rh", "Rh", "Ga", "Ga", "Ga", "Ga", "Ga", "Rh", "Rh", "Rh", "Rh", "As", "As", "As", "As", "B", "B", "B", "B", "As", "As", "As", "As", "B", "B", "B", "B", "As", "As", "As", "As", "B", "B", "B", "B", "As", "As", "As", "As", "B", "B", "B", "B", "As", "As", "As", "As", "B", "B", "B", "B", "As", "As", "As", "As", "B", "B", "B", "B", "As", "As", "As", "As", "B", "B", "B", "B", "As", "As", "As", "As", "B", "B", "B", "B", "As", "As", "As", "As", "Rh", "Rh", "Rh", "Rh", "Ga", "Ga", "Ga", "Ga", "Ga", "Rh", "Rh", "Rh", "Rh", "Rh", "Ga", "Ga", "Ga", "Ga", "Ga", "Rh", "Rh", "Rh", "Rh", "Rh", "Ga", "Ga", "Ga", "Ga", "Ga"], "cartesian_positions_angstrom": [[6.523, 4.888, -13.874], [1.118, 2.183, -13.851], [5.19, 0.818, -13.782], [3.844, 3.523, -13.779], [2.491, 6.251, -13.746], [3.183, 1.538, -12.275], [1.823, 4.235, -12.262], [0.396, 0.1, -12.173], [4.543, 5.642, -12.16], [5.712, 2.686, -12.11], [6.553, 4.755, -11.082], [1.023, 2.107, -10.993], [3.676, 3.565, -10.797], [2.662, 6.436, -10.775], [3.349, 1.61, -9.159], [3.37, 5.053, -8.927], [0.051, 1.297, -8.918], [6.761, 5.494, -8.865], [5.058, 1.637, -7.87], [1.732, 1.648, -7.776], [5.062, 5.154, -7.742], [1.688, 5.101, -7.728], [5.082, 3.372, -6.668], [1.668, 3.367, -6.618], [5.042, 0.032, -6.538], [1.747, 0.006, -6.521], [3.384, 3.383, -5.428], [3.394, 6.779, -5.318], [-0.016, 3.368, -5.413], [0.005, 6.78, -5.381], [3.391, 5.065, -4.186], [3.386, 1.713, -4.178], [-0.004, 5.07, -4.202], [-0.002, 1.697, -4.189], [5.077, 1.692, -2.992], [5.077, 5.077, -2.992], [1.692, 1.692, -2.992], [1.692, 5.077, -2.992], [5.077, 3.384, -1.795], [5.077, 6.769, -1.795], [1.692, 3.384, -1.795], [1.692, 6.769, -1.795], [0.0, 6.769, -0.598], [0.0, 3.384, -0.598], [3.384, 6.769, -0.598], [3.384, 3.384, -0.598], [0.0, 1.692, 0.598], [0.0, 5.077, 0.598], [3.384, 1.692, 0.598], [3.384, 5.077, 0.598], [1.692, 5.077, 1.795], [1.692, 1.692, 1.795], [5.077, 5.077, 1.795], [5.077, 1.692, 1.795], [1.692, 6.769, 2.992], [1.692, 3.384, 2.992], [5.077, 6.769, 2.992], [5.077, 3.384, 2.992], [3.376, 3.38, 4.189], [3.375, 6.769, 4.195], [0.006, 3.383, 4.182], [0.009, 6.77, 4.184], [3.368, 5.068, 5.383], [3.371, 1.696, 5.401], [0.02, 5.076, 5.372], [0.006, 1.695, 5.382], [5.084, 5.065, 6.513], [5.085, 1.685, 6.573], [1.672, 1.706, 6.612], [1.687, 5.074, 6.626], [5.08, 6.713, 7.715], [5.106, 3.417, 7.73], [1.671, 0.023, 7.817], [1.677, 3.378, 7.866], [3.408, 0.002, 8.927], [3.461, 3.397, 8.938], [6.718, 6.726, 8.972], [6.71, 3.402, 9.063], [3.799, 1.701, 10.063], [6.371, 1.642, 10.11], [3.36, 5.088, 10.123], [6.685, 5.112, 10.351], [4.742, 5.801, 11.969], [1.866, 4.783, 11.992], [0.416, 0.664, 12.179], [3.066, 1.905, 12.285], [0.985, 2.747, 13.296], [3.952, 3.92, 13.355], [5.182, 1.293, 13.372], [2.546, 6.632, 13.458], [6.611, 5.278, 13.472], [4.561, 5.969, 14.961], [1.838, 4.608, 14.964], [5.895, 3.273, 14.979], [0.494, 0.575, 15.026], [3.205, 1.932, 15.084], [6.587, 5.312, 16.458], [3.872, 3.958, 16.461], [1.168, 2.597, 16.461], [5.227, 1.241, 16.461], [2.523, 6.658, 16.451], [4.546, 5.981, 17.96], [1.845, 4.629, 17.933], [5.905, 3.285, 17.965], [3.208, 1.918, 18.02], [0.488, 0.573, 17.943], [6.588, 5.31, 19.463], [3.876, 3.959, 19.467], [1.177, 2.596, 19.47], [5.23, 1.243, 19.472], [2.526, 6.665, 19.477]]}, "structure_relaxed_in_r2scan": {"lattice_angstrom": [[6.769, 0.0, 0.0], [0.0, 6.769, 0.0], [0.707, 2.447, 34.78]], "species": ["Rh", "Rh", "Rh", "Rh", "Rh", "Ga", "Ga", "Ga", "Ga", "Ga", "Rh", "Rh", "Rh", "Rh", "As", "As", "As", "As", "B", "B", "B", "B", "As", "As", "As", "As", "B", "B", "B", "B", "As", "As", "As", "As", "B", "B", "B", "B", "As", "As", "As", "As", "B", "B", "B", "B", "As", "As", "As", "As", "B", "B", "B", "B", "As", "As", "As", "As", "B", "B", "B", "B", "As", "As", "As", "As", "B", "B", "B", "B", "As", "As", "As", "As", "B", "B", "B", "B", "As", "As", "As", "As", "Rh", "Rh", "Rh", "Rh", "Ga", "Ga", "Ga", "Ga", "Ga", "Rh", "Rh", "Rh", "Rh", "Rh", "Ga", "Ga", "Ga", "Ga", "Ga", "Rh", "Rh", "Rh", "Rh", "Rh", "Ga", "Ga", "Ga", "Ga", "Ga"], "cartesian_positions_angstrom": [[6.542, 4.863, -13.911], [1.149, 2.191, -13.896], [5.198, 0.807, -13.804], [3.861, 3.538, -13.802], [2.48, 6.25, -13.761], [3.205, 1.541, -12.304], [1.838, 4.235, -12.28], [0.408, 0.108, -12.186], [4.532, 5.648, -12.177], [5.737, 2.675, -12.142], [6.557, 4.746, -11.124], [1.072, 2.108, -11.01], [3.679, 3.571, -10.814], [2.654, 6.453, -10.782], [3.323, 1.616, -9.158], [3.365, 5.074, -8.93], [0.046, 1.291, -8.944], [6.76, 5.461, -8.885], [5.052, 1.638, -7.887], [1.719, 1.644, -7.781], [5.057, 5.149, -7.756], [1.685, 5.09, -7.738], [5.07, 3.369, -6.666], [1.67, 3.358, -6.608], [5.039, 0.03, -6.544], [1.744, -0.002, -6.524], [3.383, 3.378, -5.423], [3.393, 6.777, -5.322], [-0.019, 3.366, -5.414], [0.001, 6.779, -5.386], [3.391, 5.061, -4.187], [3.386, 1.708, -4.178], [-0.006, 5.07, -4.206], [-0.004, 1.693, -4.19], [5.077, 1.692, -2.992], [5.077, 5.077, -2.992], [1.692, 1.692, -2.992], [1.692, 5.077, -2.992], [5.077, 3.384, -1.795], [5.077, 6.769, -1.795], [1.692, 3.384, -1.795], [1.692, 6.769, -1.795], [0.0, 6.769, -0.598], [0.0, 3.384, -0.598], [3.384, 6.769, -0.598], [3.384, 3.384, -0.598], [0.0, 1.692, 0.598], [0.0, 5.077, 0.598], [3.384, 1.692, 0.598], [3.384, 5.077, 0.598], [1.692, 5.077, 1.795], [1.692, 1.692, 1.795], [5.077, 5.077, 1.795], [5.077, 1.692, 1.795], [1.692, 6.769, 2.992], [1.692, 3.384, 2.992], [5.077, 6.769, 2.992], [5.077, 3.384, 2.992], [3.377, 3.382, 4.188], [3.376, 6.772, 4.198], [0.006, 3.386, 4.182], [0.009, 6.774, 4.185], [3.366, 5.069, 5.384], [3.376, 1.701, 5.405], [0.018, 5.078, 5.371], [0.004, 1.7, 5.384], [5.085, 5.07, 6.514], [5.088, 1.694, 6.578], [1.673, 1.714, 6.612], [1.684, 5.08, 6.62], [5.076, 6.72, 7.716], [5.108, 3.425, 7.736], [1.666, 0.025, 7.803], [1.678, 3.394, 7.862], [3.4, 0.01, 8.932], [3.46, 3.406, 8.95], [6.721, 6.747, 8.974], [6.715, 3.415, 9.078], [3.771, 1.705, 10.079], [6.363, 1.654, 10.13], [3.386, 5.099, 10.121], [6.693, 5.144, 10.353], [4.758, 5.803, 11.98], [1.884, 4.774, 11.998], [0.422, 0.606, 12.177], [3.067, 1.897, 12.323], [0.98, 2.714, 13.314], [3.963, 3.923, 13.37], [5.2, 1.282, 13.373], [2.544, 6.617, 13.469], [6.626, 5.251, 13.49], [4.563, 5.981, 14.971], [1.861, 4.589, 14.97], [5.89, 3.27, 14.99], [0.503, 0.545, 15.05], [3.187, 1.912, 15.114], [6.591, 5.296, 16.461], [3.88, 3.948, 16.464], [1.156, 2.588, 16.46], [5.229, 1.238, 16.457], [2.523, 6.642, 16.464], [4.548, 5.981, 17.984], [1.849, 4.614, 17.936], [5.905, 3.277, 17.981], [3.206, 1.913, 18.046], [0.485, 0.567, 17.96], [6.582, 5.289, 19.492], [3.88, 3.952, 19.499], [1.165, 2.586, 19.509], [5.225, 1.242, 19.507], [2.523, 6.66, 19.497]]}}], "notes_on_the_results": {"notes": ["in cell 1 the two interfaces together are rich in the semiconductor's anions, as the search could choose among a face's endings and add atoms; a real contact with fewer to draw on could have another barrier", "the chemical potentials given are in the middle of the range that the two crystals allow; the search could add or remove atoms at those, as if from a reservoir, and the interface energy includes what that gained; had the two crystals been their only source, with pure elements left over, the same cells would give about 1.5 J/m², or less if those elements reacted in turn", "at hole barriers under 0.23 eV the Fermi level is inside r²SCAN's own valence band, whose holes may hold the barrier up"]}, "run_times": ["structure search with the learned potential PET-MAD (111 atoms): 871 s on 16 vCPUs (AMD EPYC).", "r²SCAN relaxation in our DFT code (111 atoms): 69 s on 16 vCPUs (AMD EPYC).", "r²SCAN single point in our DFT code (111 atoms): 234 s on 16 vCPUs (AMD EPYC)."]}